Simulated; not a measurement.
{"formula": "C10H6Br2O2S3", "space_group": "P-1", "property": "spin–orbit splittings at the band edges", "method": {"name": "r²SCAN with spin–orbit coupling", "program": "dft", "known_error": "In our tests on 11 semiconductors with no atom heavier than tellurium, r²SCAN's split-off energies were typically 5% under the measured ones (in Carrier and Wei, arXiv:cond-mat/0403409), while its gaps are usually too narrow, and its spin splittings have had only one test against measurement (Sakano et al., arXiv:1205.3005)."}, "notes": ["The bands, and so the gap, were made self-consistent with spin–orbit coupling, with no atom moved.", "The crystal has an inversion, which with time reversal keeps every level twofold, so no band's spins are split.", "Coordinates of k are in the reciprocal axes of the conventional cell.", "The remaining notes are on the crystal's structure and ground state.", "In a crystal of molecules, the gap in r²SCAN+rVV10 was typically 35 to 45% narrower than by G₀W₀ in our tests."], "structure": {"cell": {"a": 5.749, "b": 10.478, "c": 10.856, "alpha": 73.03, "beta": 88.05, "gamma": 79.47}, "sites": [["C", "2i", 0.0129, 0.2881, 0.1696], ["C", "2i", 0.0512, 0.4852, 0.7055], ["C", "2i", 0.0607, 0.7268, 0.6945], ["C", "2i", 0.0763, 0.2404, 0.8083], ["C", "2i", 0.0978, 0.6185, 0.643], ["C", "2i", 0.1297, 0.6866, 0.1623], ["C", "2i", 0.145, 0.5453, 0.2225], ["C", "2i", 0.1415, 0.8425, 0.613], ["C", "2i", 0.2393, 0.8194, 0.5033], ["C", "2i", 0.3514, 0.4376, 0.2202], ["H", "2i", 0.0152, 0.1952, 0.1427], ["H", "2i", 0.1044, 0.6279, 0.897], ["H", "2i", 0.1364, 0.936, 0.637], ["H", "2i", 0.2658, 0.7312, 0.1025], ["H", "2i", 0.3982, 0.3681, 0.3164], ["H", "2i", 0.5053, 0.4792, 0.176], ["O", "2i", 0.2879, 0.4071, 0.9904], ["O", "2i", 0.4831, 0.2074, 0.1628], ["S", "2i", 0.23, 0.6589, 0.4949], ["S", "2i", 0.2532, 0.3405, 0.7095], ["S", "2i", 0.3038, 0.329, 0.1251], ["Br", "2i", 0.1847, 0.0533, 0.8628], ["Br", "2i", 0.3754, 0.9387, 0.3702]], "relaxed_in": "r²SCAN+rVV10", "starting_structure": "a measured one from the Crystallography Open Database"}, "values": {"r²SCAN_gap_without_the_coupling_eV": 2.82, "r²SCAN_gap_with_the_coupling_eV": 2.82, "valence_top_at": "near k = (−0.44, 0.23, 0.02)", "conduction_bottom_at": "near k = (0.42, −0.17, 0.25)", "valence_spin_splitting_meV": 0, "valence_spin_splitting_coefficient_α_eV_Å": 0, "conduction_spin_splitting_meV": 0, "conduction_spin_splitting_coefficient_α_eV_Å": 0}, "ground_state": {"method": "r²SCAN+rVV10", "program": "dft", "energy_above_hull_meV_per_atom": 294, "magnetic_order": "none"}, "notes_on_the_results": {"notes": ["Without the coupling, neither edge is a threefold level that lies clear of the other bands, so no split-off energy is given."]}, "run_times": {"this_property": ["r²SCAN single point, 2 runs (46 atoms): 10 s (16 k-points) and 15 s (72 k-points) on 16 vCPUs (AMD EPYC).", "r²SCAN single point with band energies, 3 runs (46 atoms, 16 k-points): from 13 s (bands at 30 k-points) to 19 s (bands at 81 k-points) on 16 vCPUs (AMD EPYC), summing to 50 s.", "r²SCAN+SOC single point with band energies (46 atoms, 16 k-points, with a search for the band edges over many further k-points): 25 s on 16 vCPUs (AMD EPYC).", "Together these used 27 vCPU-minutes."]}}